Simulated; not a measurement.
{"material": "amorphous Zr₉₁Ta₉ oxide", "nominal_atomic_percent": {"O": 67.16, "Ta": 2.96, "Zr": 29.89}, "how_its_cells_were_made": "The learned potential PET-MAD-S 1.6 cooled 6 melts of about 99 atoms (starting temperature 3400 to 3800 K) at 75 to 750 K/ps, with its pressure corrected to DFT's, to 45% of their starting temperature, and then to 300 K in a few ps. VASP, in r²SCAN+rVV10 without spin, then relaxed each glass's atoms and volume at 0 K. Springs kept the hot anions from pairing. So fast a quench leaves more disorder than a real glass has, and the composition may really crystallise or unmix.", "cell": "Number 4 of 6. One cell's values scatter about the glass's.", "atoms_in_the_cell": {"O": 68, "Ta": 4, "Zr": 29}, "structure": {"method": "A learned potential's quench, last relaxed in r²SCAN+rVV10 by our DFT code.", "cubic_cell_side_angstrom": 10.786, "positions_angstrom": {"O": [[3.33, 7.56, 2.81], [3.8, 9.69, 8.25], [3.06, 1.59, 6.26], [0.96, 5.72, 9.98], [8.58, 7.31, 1.45], [2.73, 8.07, 10.04], [2.22, 4.87, 2.89], [0.18, 0.63, 3.72], [4.44, 6.28, 8.08], [8.28, 10.77, 8.15], [5.73, 1.5, 8.6], [10.27, 5.7, 3.45], [5.12, 4.26, 0.9], [5.41, 9.5, 0.77], [2.79, 9.94, 2.5], [9.94, 9.36, 2.09], [3.07, 1.1, 9.09], [1.98, 9.99, 5.35], [8.47, 1.59, 9.95], [6.55, 9.18, 9.03], [5.46, 1.61, 3.31], [0.03, 0.11, 9.34], [1.35, 9.99, 0.5], [2.93, 6.15, 0.85], [1.25, 8.81, 7.8], [10.24, 5.16, 6.3], [0.5, 7.09, 1.58], [8.18, 9.89, 5.42], [4.09, 7.97, 6.23], [7.58, 3.97, 0.35], [5.17, 3.84, 9.16], [10.04, 4.75, 0.89], [2.72, 3.92, 10.37], [8.13, 9.77, 0.21], [8.24, 2.02, 1.94], [9.62, 5.7, 8.72], [4.83, 9.94, 4.1], [10.24, 0.84, 1.18], [9.33, 8.14, 7.12], [5.26, 6.68, 10.41], [10.57, 0.35, 6.51], [4.81, 6.29, 4.48], [0.84, 2.77, 1.36], [5.12, 4.09, 3.43], [7.19, 4.91, 8.34], [6.86, 7.48, 7.03], [2.04, 6.76, 5.2], [7.54, 4.9, 5.8], [2.52, 1.82, 3.75], [10.78, 3.17, 4.55], [10.7, 8.34, 4.4], [8.16, 7.24, 4.13], [10.4, 3.09, 9.44], [10.41, 8.32, 10.1], [5.81, 1.47, 0.56], [6.08, 6.61, 2.17], [8.35, 2.68, 7.0], [2.2, 5.31, 7.75], [4.94, 4.14, 6.29], [7.17, 10.36, 2.91], [8.22, 1.55, 4.5], [3.35, 1.36, 1.17], [7.71, 4.15, 3.37], [0.5, 2.68, 7.12], [5.89, 10.01, 6.64], [5.63, 1.74, 5.93], [2.64, 4.12, 5.32], [7.69, 6.61, 10.12]], "Ta": [[7.76, 9.28, 7.13], [6.38, 5.06, 10.14], [9.74, 7.48, 3.04], [10.04, 9.95, 0.12]], "Zr": [[1.13, 1.56, 5.38], [4.16, 5.69, 2.45], [3.26, 8.69, 4.53], [0.26, 9.22, 6.17], [9.54, 2.8, 0.52], [6.34, 3.3, 7.41], [0.41, 4.5, 8.13], [3.04, 5.94, 9.59], [6.52, 0.18, 4.76], [4.13, 2.76, 4.75], [5.09, 8.16, 7.97], [6.93, 0.3, 9.95], [4.03, 2.39, 10.32], [6.75, 5.84, 4.07], [6.71, 7.91, 0.67], [1.5, 0.92, 2.13], [9.03, 0.38, 2.91], [8.84, 3.38, 5.02], [3.64, 5.82, 6.21], [2.17, 8.16, 1.26], [1.98, 9.88, 9.23], [8.51, 6.15, 7.16], [4.73, 0.02, 2.11], [9.79, 1.54, 8.14], [6.44, 3.06, 2.05], [9.76, 6.49, 10.64], [1.31, 4.69, 1.08], [4.35, 0.62, 7.39], [0.99, 5.12, 4.62]]}}, "density": {"method": "The volume that VASP's r²SCAN+rVV10 gave after the learned potential's quench.", "known_error": "It was 4% from the measured density (root mean square) in 45 oxide glasses and dense films.", "g_per_cm3": 5.9}, "thermal_conductivity": {"method": "Calculated by the harmonic theory of Allen and Feldman, in r²SCAN+rVV10 without spin, by our plane-wave PAW DFT code. That relaxed the cell's atoms again at its volume, to 0.003 eV/Å, and found its force constants by perturbation theory, at 500 eV and Γ. They were interpolated to 4×4×4 wavevectors, with the long-ranged forces of the Born charges. A mode's diffusivity sums its couplings to the others by the heat flux, and we gave that sum's delta function a Gaussian's standard deviation of 1.1 meV, which is four spacings of the lower half of the modes. The modes have Bose–Einstein statistics, and the structure is frozen at every temperature. Anharmonicity, the long free paths of sound waves, any electrons' heat and a film's interfaces are left out.", "known_error": "It usually reads low, and it failed its check on films. For about 55 bulk oxide glasses at room temperature, it gave a median 0.8 of the measured value, and 0.65 to 1.1 for eight in ten. About a quarter of those were measured as diffusivities, which we multiplied by our own heat capacities. For 19 oxide and nitride films the median was 0.8 too, but that range was 0.5 to 1.6, and it predicted the changes between one laboratory's films no better than assuming none. In–Zn and In–Ga–Zn oxides read 0.45 to 0.75, and no oxide of Hf or Zr could be checked. Other temperatures are nearly unchecked, and the cold values can be much lower still, as Si₃N₄'s was at 100 K.", "at_300_k_w_per_m_k": 1.05, "along_x_y_and_z_at_300_k_w_per_m_k": [1.12, 0.973, 1.04], "by_temperature_w_per_m_k": {"100 K": 0.499, "150 K": 0.711, "200 K": 0.863, "250 K": 0.97, "300 K": 1.05, "400 K": 1.14, "500 K": 1.19, "600 K": 1.22}}, "dielectric_response": {"method": "Perturbation theory in r²SCAN+rVV10 by our DFT code, on a shifted 2×2×2 mesh, with the ions' part from the harmonic modes at Γ. One soft mode can dominate that part in a cell.", "known_error": "These weren't themselves checked against measurements. In 356 oxide cells both constants were a median 2% above those of a method in VASP, whose static constant erred by about 25% against measured oxides. That one was 1.6 to 1.8 times too high for five of nine films with much La or Zr, and only 0.4 to 0.6 of the four highest measured constants, those of Nb₂O₅, SrTa₂O₆, LaLuO₃ and a bismuth borate.", "electronic_dielectric_constant": 4.73, "static_dielectric_constant": 22.9, "mean_born_charges_e": {"O": -2.59, "Ta": 5.94, "Zr": 5.26}}, "notes_on_the_results": {"remarks": ["2 of the 6 melts showed Bragg peaks at first, and ended amorphous only when cooled again, faster."]}, "run_times": ["r²SCAN+rVV10 relaxation, perturbation theory with a field and Allen–Feldman sums in our DFT code (101 atoms): 630 s on 16 vCPUs (AMD EPYC)."]}